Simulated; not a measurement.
{"formula": "MgZnSn2As4", "space_group": "I-4", "property": "second-order optical susceptibility", "method": {"name": "r²SCAN perturbation theory to third order, for the electrons at low frequency with the ions held, on the structure from r²SCAN+rVV10", "program": "The DFT code, with our own scripts for the figures over directions", "known_error": "The error of these figures isn't known, since our tests against measurement counted no such run."}, "notes": ["The response has local fields but no excitons, and keeps r²SCAN's own gap, which is about 0.7 eV on its k-mesh, though a mesh can miss the band edges.", "A direction in square brackets is a lattice vector's.", "The values leave out spin–orbit coupling."], "caution": "Some of these results are doubtful; see the notes after them.", "structure": {"cell": {"a": 5.942, "c": 11.848}, "sites": [["Mg", "2a", 0, 0, 0], ["Zn", "2c", 0, 0.5, 0.25], ["Sn", "2b", 0, 0, 0.5], ["Sn", "2d", 0, 0.5, 0.75], ["As", "8g", 0.2376, 0.2593, 0.1288]], "relaxed_in": "r²SCAN+rVV10", "starting_structure": "a calculated one from the Open Quantum Materials Database"}, "values": {"powder_d_pm_per_V": null, "largest_d_with_pump_and_harmonic_polarised_alike_pm_per_V": null}, "ground_state": {"method": "r²SCAN+rVV10", "program": "dft", "energy_above_hull_meV_per_atom": 8, "magnetic_order": "none"}, "notes_on_the_results": {"notes": ["This run failed a check, so its figures are only in these notes, as calculated, and aren't given as values. In r²SCAN+rVV10 the least direct gap is only 0.63 eV, which is too small for us to rely on a response of third order.", "d = χ⁽²⁾/2 in pm/V, with x, y and z along a, b and c: d₁₄ = +161, d₃₁ = +9.84, and symmetry gives the rest.", "Kurtz and Perry's root mean square over orientations, as for a powder, is 136 pm/V. With the pump and its harmonic polarised alike, d reaches 186 pm/V, along [221].", "The electrons' refractive index at low frequency is 3.379 for light polarised across c and 3.432 along it. Miller's ratio, the powder's d over the cube of the mean susceptibility of 10.5, is 0.117 pm/V. The run bounds its own numerical error at 0.08 pm/V in an entry of d.", "The remaining notes are on the crystal's structure and ground state.", "At its size, the gap in r²SCAN+rVV10 is typically 20 to 40% too narrow, by our tests, and can be under half the real one."]}, "run_times": {"this_property": ["r²SCAN DFPT Raman tensors and χ⁽²⁾ with their ground state (8 atoms, 4×4×4 k-mesh, 9×9×9 k-mesh for the density and further k-points of its own for the field's response): 14 min on 16 vCPUs (AMD EPYC)."]}}